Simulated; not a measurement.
{"material": "amorphous SiO₂/largely crystalline HfO₂ with an oxide layer of 75% Zr and 25% Nd", "family": "dipole layers between amorphous silica and largely crystalline hafnia", "design": {"dopant": "Zr", "codopant": "Nd", "share": 25}, "added_cations_1e14_per_cm2": {"Nd": 1.81, "Zr": 5.44}, "method": "Learned potentials made this structure. NEP89 quenched the two films, and PET-MAD relaxed them, and then, with every mass set to 25 u, melted the middle of the stack at 5000 K, held it at 3200 K for 4.5 ps, cooled it to 1400 K in 9 ps and then to 100 K, and relaxed it. r²SCAN in our DFT code at 500 eV (PAW, Γ point, dipole correction) then relaxed it for up to 12 steps, towards 0.12 eV/Å. Atoms tagged 0 stayed where the potentials put them, and those tagged 2 moved as one body. The undoped stacks' and crystalline oxides' values were calculated beforehand in our DFT code, with the same PAW files. A threshold shift is the vacuum step of a blank, which is the same stack with a layer of HfO₂, less this stack's. The learned potential is poor for open 4f shells, so it melted La in place of Nd, and only the DFT relaxation tells the two apart. There Nd is trivalent, with its 4f electrons held in the core, so their levels are left out of the gap.", "check_against_measurements": "This method missed its check: for six elements, differences between mean shifts were 0.32 V off, where 0.25 was allowed and predicting no change gives 0.44. That supports a large change's direction, and not its size. The other quantities are unchecked. No measured shift was compared for Nd. No measured shift was compared for Zr.", "limits": "There is no silicon channel, gate metal or fixed charge, and the layer was put at the interface by hand. The potentials have no explicit long-range electrostatics. PET-MAD's energies favour large dipoles more than r²SCAN's do, so it probably exaggerates differences between layers. The slab's free faces can set its gap. The melt's height is fixed by an assumed volume for each oxide, which the added thickness mostly repeats.", "note": "This is one small glass. Its step scatters from glass to glass by 0.6 to 1.2 V, depending on the layer, so only the mean of many is a prediction. A state's shares are as our DFT code divides it among the atoms, and another division would give other shares.", "caution": "Some of these results are doubtful; see the notes after them.", "zero_of_the_shifts": "The blank only adds HfO₂ to HfO₂, which should shift nothing, yet its vacuum step lies 0.26 ± 0.05 V from that of the stack with no layer, for an unknown cause. So the zero of these shifts is unsure by about that much, and those from the blank were mostly more negative than the measured ones. This layer's mean shift is negative from the blank and positive from the stack with no layer, so the calculation doesn't show which way it moves a threshold.", "threshold_shift_of_all_cells_V": {"mean": -0.208, "standard_error": 0.073, "cells": 128, "mean_from_the_stack_with_no_layer": 0.056}, "r2SCAN": {"vacuum_step_hafnia_less_silica_eV": -1.518, "slab_gap_eV": 2.191, "highest_filled_state_shares": {"O": 0.93, "Si": 0.07, "Hf": 0.0, "Zr": 0.0, "Nd": 0.0}, "lowest_empty_state_shares": {"O": 0.33, "Si": 0.02, "Hf": 0.0, "Zr": 0.64, "Nd": 0.01}, "threshold_shift_V": -0.042, "largest_force_left_eV_per_angstrom": 0.101, "dopants": {"Nd": {"effective_coordination_number": 6.14, "oxygen_bond_angstrom": 2.468, "share_of_its_oxygens_on_Si": 0.46, "share_of_its_oxygens_on_Hf": 0.46}, "Zr": {"effective_coordination_number": 4.47, "oxygen_bond_angstrom": 2.035, "share_of_its_oxygens_on_Si": 0.65, "share_of_its_oxygens_on_Hf": 0.17}}, "Si_O_Si_bridges": 38, "oxygens_on_one_Si": 19, "O_O_bonds": 0}, "structure_from_the_learned_potentials": {"cell_angstrom": [10.5, 10.5, 29.0], "elements": "O O Si O O O O Si Si O O Si O O O Si O O Si Si Si O O Si O O O Si O O Si Si O O O O O Si Si O O O Si Si O O Si O O Si O O O O O O O O O Si O Si Si O O O O Si Si O O Si O Hf O Hf O Hf Hf O O Hf Hf O O O O Hf O O O O O O O Hf O Hf O Hf O Hf O O Hf O O Hf O O O Hf O Hf O O O O O Hf O O O Hf O O O O Hf Hf O Hf Hf Hf O O O Hf O O O O O Hf O Zr O O O O Zr O O O Zr O Zr Nd O O O O Nd O O Zr Zr", "tags": "01110100010100111001001000001100110001001010111011101010000110101111011111221112112122221122211211111212211122222222111112111212122112122221122211111111111111111111111", "positions_angstrom": [[2.293, 9.936, 7.033], [6.948, 0.444, 10.483], [4.874, 7.426, 11.643], [4.309, 6.449, 12.807], [10.026, 10.475, 7.238], [1.275, 5.683, 11.907], [7.614, 9.796, 5.929], [3.198, 8.731, 6.438], [0.568, 2.601, 8.506], [4.237, 7.505, 15.158], [9.346, 1.275, 5.141], [3.741, 10.243, 11.138], [1.461, 1.271, 8.514], [9.196, 4.045, 5.273], [5.788, 3.541, 12.428], [5.355, 5.489, 9.209], [3.538, 9.881, 16.099], [6.15, 9.936, 8.085], [1.002, 10.329, 7.932], [6.8, 4.284, 11.414], [3.392, 6.002, 7.315], [3.493, 7.612, 7.591], [0.356, 6.592, 9.667], [0.441, 7.893, 5.638], [5.853, 1.203, 6.123], [0.282, 7.858, 7.28], [1.754, 5.787, 7.381], [6.083, 5.442, 6.58], [0.963, 8.362, 11.59], [4.377, 0.117, 9.713], [0.398, 6.431, 8.09], [9.341, 2.633, 6.062], [6.193, 4.327, 9.897], [8.191, 3.452, 11.526], [2.081, 8.043, 5.366], [0.166, 2.857, 6.964], [4.703, 9.292, 5.957], [3.703, 6.22, 14.302], [6.062, 10.117, 6.468], [10.09, 9.16, 5.057], [8.85, 1.609, 15.48], [6.029, 2.026, 8.584], [4.812, 9.033, 15.555], [9.2, 10.286, 5.833], [0.845, 9.46, 9.3], [1.618, 3.68, 9.085], [0.855, 9.816, 10.874], [9.614, 5.577, 7.494], [10.076, 0.19, 11.347], [4.557, 3.371, 15.601], [9.767, 2.381, 9.455], [6.267, 6.156, 8.023], [4.623, 0.639, 12.179], [4.55, 5.86, 6.114], [2.129, 5.903, 14.306], [10.116, 6.56, 5.126], [7.469, 5.895, 5.807], [5.995, 3.833, 6.584], [8.076, 2.392, 7.042], [5.855, 0.541, 9.218], [7.963, 1.211, 12.899], [9.087, 5.544, 5.918], [3.181, 3.155, 8.912], [3.85, 4.76, 8.284], [10.406, 4.3, 13.827], [6.273, 8.214, 12.054], [4.829, 6.596, 10.235], [1.334, 4.816, 13.298], [6.465, 2.39, 7.066], [6.956, 5.783, 11.909], [3.854, 8.665, 11.444], [0.401, 6.866, 11.27], [6.371, 4.607, 20.213], [8.151, 0.816, 19.808], [4.622, 0.517, 21.934], [8.114, 1.779, 23.512], [7.956, 7.393, 18.087], [1.074, 6.153, 19.775], [2.888, 3.452, 18.565], [6.36, 2.93, 23.941], [8.043, 4.752, 18.138], [6.306, 8.74, 18.635], [9.86, 4.365, 22.41], [9.971, 1.948, 20.027], [4.621, 5.767, 21.928], [9.867, 0.489, 23.887], [1.111, 0.522, 21.929], [4.616, 7.027, 23.51], [1.088, 4.712, 18.351], [6.346, 7.174, 20.022], [9.87, 8.18, 23.939], [8.117, 8.495, 22.126], [4.619, 8.494, 22.121], [6.378, 9.926, 20.334], [4.47, 4.975, 15.056], [4.615, 1.779, 23.512], [4.638, 4.771, 18.244], [4.586, 6.045, 19.822], [1.121, 2.198, 18.002], [6.376, 3.316, 18.542], [1.667, 10.267, 18.003], [1.112, 1.78, 23.511], [0.968, 0.591, 15.011], [1.111, 3.246, 22.12], [1.113, 7.03, 23.506], [2.786, 9.883, 20.292], [4.564, 7.424, 18.234], [9.879, 3.398, 18.633], [6.371, 0.489, 23.884], [4.614, 3.241, 22.118], [2.863, 5.737, 23.872], [9.867, 9.617, 22.413], [8.11, 5.773, 21.929], [2.862, 4.36, 22.407], [8.111, 3.246, 22.122], [1.106, 5.77, 21.926], [7.994, 9.938, 18.38], [2.906, 4.664, 20.243], [4.622, 9.955, 18.492], [9.658, 8.604, 18.343], [2.85, 7.185, 20.081], [2.864, 8.177, 23.938], [3.171, 2.967, 16.441], [4.639, 0.86, 19.887], [9.769, 4.609, 20.234], [6.365, 5.737, 23.886], [9.759, 7.125, 19.894], [6.364, 8.179, 23.943], [2.926, 8.656, 18.646], [6.37, 9.612, 22.415], [8.122, 0.522, 21.931], [1.16, 0.78, 19.757], [8.051, 6.018, 19.77], [6.363, 4.364, 22.412], [4.621, 2.237, 18.39], [9.862, 2.931, 23.939], [2.864, 0.488, 23.88], [8.116, 7.027, 23.514], [2.863, 2.929, 23.938], [6.063, 8.64, 16.516], [9.997, 9.884, 20.024], [1.116, 8.497, 22.116], [9.861, 5.738, 23.882], [2.867, 9.613, 22.413], [6.023, 3.504, 16.359], [4.008, 2.668, 12.418], [8.202, 9.14, 13.682], [2.796, 1.969, 20.015], [9.755, 9.201, 16.421], [1.107, 7.702, 18.306], [2.224, 0.924, 16.397], [7.676, 5.965, 14.656], [5.478, 9.8, 14.312], [8.175, 2.263, 18.298], [9.523, 10.414, 14.942], [3.734, 3.014, 10.436], [8.678, 1.558, 10.876], [8.35, 3.373, 14.196], [4.538, 2.311, 14.41], [9.457, 6.856, 11.968], [3.647, 2.33, 7.698], [2.395, 3.616, 13.046], [6.355, 6.138, 16.496], [6.422, 1.911, 20.065], [2.196, 0.168, 11.286], [6.614, 10.234, 12.799], [7.895, 7.132, 13.06]]}, "structure_after_r2SCAN": {"cell_angstrom": [10.5, 10.5, 29.0], "elements": "O O Si O O O O Si Si O O Si O O O Si O O Si Si Si O O Si O O O Si O O Si Si O O O O O Si Si O O O Si Si O O Si O O Si O O O O O O O O O Si O Si Si O O O O Si Si O O Si O Hf O Hf O Hf Hf O O Hf Hf O O O O Hf O O O O O O O Hf O Hf O Hf O Hf O O Hf O O Hf O O O Hf O Hf O O O O O Hf O O O Hf O O O O Hf Hf O Hf Hf Hf O O O Hf O O O O O Hf O Zr O O O O Zr O O O Zr O Zr Nd O O O O Nd O O Zr Zr", "tags": "01110100010100111001001000001100110001001010111011101010000110101111011111221112112122221122211211111212211122222222111112111212122112122221122211111111111111111111111", "positions_angstrom": [[2.293, 9.936, 7.033], [6.88, 0.447, 10.487], [4.772, 7.435, 11.578], [4.16, 6.446, 12.706], [10.026, 10.475, 7.238], [1.148, 5.669, 11.91], [7.614, 9.796, 5.929], [3.198, 8.731, 6.438], [0.568, 2.601, 8.506], [4.112, 7.51, 15.054], [9.346, 1.275, 5.141], [3.658, 10.251, 11.071], [1.461, 1.271, 8.514], [9.196, 4.045, 5.273], [5.747, 3.526, 12.416], [5.321, 5.48, 9.182], [3.398, 9.854, 16.01], [6.15, 9.936, 8.085], [1.002, 10.329, 7.932], [6.734, 4.292, 11.394], [3.392, 6.002, 7.315], [3.493, 7.612, 7.591], [0.33, 6.599, 9.661], [0.441, 7.893, 5.638], [5.853, 1.203, 6.123], [0.282, 7.858, 7.28], [1.754, 5.787, 7.381], [6.083, 5.442, 6.58], [0.885, 8.359, 11.592], [4.315, 0.125, 9.654], [0.398, 6.431, 8.09], [9.341, 2.633, 6.062], [6.144, 4.315, 9.877], [8.137, 3.478, 11.517], [2.081, 8.043, 5.366], [0.166, 2.857, 6.964], [4.703, 9.292, 5.957], [3.592, 6.22, 14.212], [6.062, 10.117, 6.468], [10.09, 9.16, 5.057], [8.789, 1.704, 15.399], [6.029, 2.026, 8.584], [4.68, 9.034, 15.442], [9.2, 10.286, 5.833], [0.819, 9.454, 9.291], [1.62, 3.68, 9.068], [0.786, 9.807, 10.864], [9.614, 5.577, 7.494], [9.993, 0.166, 11.328], [4.476, 3.403, 15.49], [9.762, 2.381, 9.461], [6.267, 6.156, 8.023], [4.537, 0.643, 12.113], [4.55, 5.86, 6.114], [2.028, 5.86, 14.292], [10.116, 6.56, 5.126], [7.469, 5.895, 5.807], [5.995, 3.833, 6.584], [8.076, 2.392, 7.042], [5.808, 0.545, 9.203], [7.921, 1.222, 12.872], [9.087, 5.544, 5.918], [3.178, 3.14, 8.862], [3.85, 4.76, 8.284], [10.307, 4.274, 13.824], [6.16, 8.221, 12.023], [4.775, 6.602, 10.178], [1.23, 4.783, 13.283], [6.465, 2.39, 7.066], [6.848, 5.8, 11.87], [3.753, 8.668, 11.347], [0.314, 6.868, 11.263], [6.25, 4.698, 20.072], [8.043, 0.904, 19.65], [4.505, 0.616, 21.769], [7.997, 1.878, 23.348], [7.842, 7.48, 17.925], [0.953, 6.255, 19.603], [2.773, 3.533, 18.416], [6.243, 3.029, 23.776], [7.812, 4.881, 17.943], [6.197, 8.82, 18.474], [9.743, 4.464, 22.245], [9.877, 2.039, 19.878], [4.504, 5.866, 21.763], [9.75, 0.588, 23.722], [0.994, 0.622, 21.764], [4.499, 7.126, 23.345], [0.982, 4.801, 18.201], [6.23, 7.267, 19.866], [9.752, 8.279, 23.774], [8.0, 8.594, 21.961], [4.502, 8.593, 21.956], [6.266, 10.017, 20.17], [4.418, 4.994, 14.933], [4.498, 1.878, 23.348], [4.565, 4.865, 18.07], [4.466, 6.136, 19.662], [1.023, 2.283, 17.852], [6.262, 3.396, 18.413], [1.543, 10.349, 17.846], [0.994, 1.879, 23.346], [0.896, 0.642, 14.865], [0.994, 3.346, 21.955], [0.996, 7.129, 23.341], [2.674, 9.966, 20.122], [4.45, 7.498, 18.079], [9.795, 3.455, 18.473], [6.254, 0.588, 23.719], [4.497, 3.34, 21.953], [2.746, 5.836, 23.707], [9.75, 9.716, 22.248], [7.993, 5.872, 21.764], [2.745, 4.459, 22.242], [7.994, 3.345, 21.957], [0.988, 5.869, 21.761], [7.879, 10.031, 18.22], [2.81, 4.758, 20.074], [4.517, 10.04, 18.331], [9.535, 8.695, 18.177], [2.728, 7.28, 19.91], [2.747, 8.276, 23.773], [3.074, 3.05, 16.313], [4.527, 0.936, 19.725], [9.625, 4.699, 20.046], [6.248, 5.836, 23.721], [9.636, 7.22, 19.735], [6.247, 8.278, 23.778], [2.808, 8.737, 18.46], [6.253, 9.712, 22.25], [8.005, 0.621, 21.766], [1.056, 0.86, 19.601], [7.93, 6.112, 19.605], [6.246, 4.463, 22.247], [4.507, 2.32, 18.249], [9.745, 3.03, 23.774], [2.747, 0.587, 23.715], [7.999, 7.126, 23.349], [2.746, 3.028, 23.773], [5.954, 8.644, 16.37], [9.879, 9.977, 19.864], [0.999, 8.596, 21.951], [9.744, 5.838, 23.717], [2.75, 9.712, 22.248], [5.949, 3.538, 16.221], [3.934, 2.668, 12.365], [8.08, 9.156, 13.604], [2.678, 2.059, 19.863], [9.651, 9.313, 16.267], [0.984, 7.781, 18.137], [2.134, 0.985, 16.251], [7.562, 5.928, 14.588], [5.331, 9.824, 14.207], [8.075, 2.371, 18.169], [9.423, 10.52, 14.782], [3.724, 2.996, 10.392], [8.633, 1.573, 10.861], [8.216, 3.436, 14.106], [4.445, 2.284, 14.348], [9.344, 6.878, 11.909], [3.647, 2.34, 7.646], [2.295, 3.59, 12.99], [6.224, 6.155, 16.424], [6.311, 1.992, 19.915], [2.116, 0.18, 11.261], [6.528, 10.254, 12.74], [7.793, 7.14, 13.025]]}, "notes_on_the_results": {"known_limit": "Where our DFT code holds a lanthanide's 4f shell in the core, it uses pslibrary's PAW files with an added f projector. That projector was set by agreement with VASP, so a repeat in VASP isn't wholly independent. "}, "run_times": ["melt and quench of 2 cells with the learned potential PET-MAD, 64 runs (167 atoms): 2,151 to 5,577 s each on 4 vCPUs (AMD EPYC, Intel Xeon).", "r²SCAN relaxation in our DFT code, 128 runs (167 atoms): 138 to 775 s each on 16 vCPUs (AMD EPYC, Intel Xeon).", "HSE06 single point in our DFT code, 4 runs (167 atoms): 468 to 963 s each on 16 vCPUs (AMD EPYC, Intel Xeon)."]}